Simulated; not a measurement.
{"series": "Ions by the loss of F from SiEtFₙ, in the gas", "what_changes": "the number of F ligands, n", "about": "These values are gathered from the members' own records, and the series may have further members that aren't given here. A pair of members is compared in the methods that have both. The methods disagree on it if two put it in opposite orders, each by more than any stated margin, and it's otherwise too close to tell if one is within that margin. Signs are counted likewise. A percentage is null where the mean size is within the margin. Agreement between methods doesn't show that they're right.", "quantities": [{"quantity": "the threshold at 0 K of dissociative attachment, with the electron on what is lost, in eV", "methods_and_checks": ["A threshold is the least energy that an electron has to bring for the parts at rest, with no barrier or resonance calculated, and a negative one means that the step gives out energy. Single points in PySCF, in a triple-zeta basis with diffuse functions (quadruple zeta for CCSD(T)), on ωB97X-D3(BJ) structures, with a shared spin–orbit shift and, unless the value is vertical, zero-point energy. A member may never have been made. Each ion has the lowest form that any start reached. Other isomers weren't searched for, and may lie lower. Thresholds of attachment aren't checked against measurements."], "members": [{"member": "e⁻ + SiEtF → SiEt + F⁻", "ωB97M-V": 3.04, "PBE0-D3(BJ)": 2.87, "r²SCAN-D4": 2.91, "B2GP-PLYP-D3(BJ)": 2.89, "CCSD(T)": 2.96}, {"member": "e⁻ + SiEtF2 → SiEtF + F⁻", "ωB97M-V": 1.71, "PBE0-D3(BJ)": 2.01, "r²SCAN-D4": 2.2, "B2GP-PLYP-D3(BJ)": 1.88, "CCSD(T)": 1.85}, {"member": "e⁻ + SiEtF3 → SiEtF2 + F⁻", "ωB97M-V": 3.72, "PBE0-D3(BJ)": 3.54, "r²SCAN-D4": 3.59, "B2GP-PLYP-D3(BJ)": 3.62, "CCSD(T)": 3.75}], "agreement": {"margin": 0.05, "all methods": {"on_each_member's_sign": {"agree": 3, "disagree": 0}, "on_each_pair's_order": {"agree": 3, "disagree": 0}}, "PBE0-D3(BJ) against ωB97M-V": {"on_each_member's_sign": {"agree": 3, "disagree": 0}, "on_each_pair's_order": {"agree": 3, "disagree": 0}, "mean_difference": -0.0167, "mean_absolute_difference_as_percent_of_the_mean_size": 7.7, "mean_absolute_difference_in_changes_between_members_as_percent_of_their_mean_size": 23.9}, "r²SCAN-D4 against ωB97M-V": {"on_each_member's_sign": {"agree": 3, "disagree": 0}, "on_each_pair's_order": {"agree": 3, "disagree": 0}, "mean_difference": 0.0767, "mean_absolute_difference_as_percent_of_the_mean_size": 8.9, "mean_absolute_difference_in_changes_between_members_as_percent_of_their_mean_size": 30.8}, "B2GP-PLYP-D3(BJ) against ωB97M-V": {"on_each_member's_sign": {"agree": 3, "disagree": 0}, "on_each_pair's_order": {"agree": 3, "disagree": 0}, "mean_difference": -0.0267, "mean_absolute_difference_as_percent_of_the_mean_size": 5.0, "mean_absolute_difference_in_changes_between_members_as_percent_of_their_mean_size": 15.9}, "CCSD(T) against ωB97M-V": {"on_each_member's_sign": {"agree": 3, "disagree": 0}, "on_each_pair's_order": {"agree": 3, "disagree": 0}, "mean_difference": 0.03, "mean_absolute_difference_as_percent_of_the_mean_size": 3.0, "mean_absolute_difference_in_changes_between_members_as_percent_of_their_mean_size": 10.9}}}, {"quantity": "the threshold at 0 K of dissociative ionisation, in eV", "methods_and_checks": ["A threshold is the least energy that an electron has to bring for the parts at rest, with no barrier or resonance calculated, and a negative one means that the step gives out energy. Single points in PySCF, in a triple-zeta basis with diffuse functions (quadruple zeta for CCSD(T)), on ωB97X-D3(BJ) structures, with a shared spin–orbit shift and, unless the value is vertical, zero-point energy. A member may never have been made. Each ion has the lowest form that any start reached. Other isomers weren't searched for, and may lie lower. The check that follows covers only the members that are marked as within it. On 16 measured thresholds of dissociative ionisation (of halomethanes, three hydrides and three carbonyls), ωB97M-V is off by a mean of 0.25 eV (2.1%), which passes the limit of 3% that was set beforehand, as do its trends."], "members": [{"member": "e⁻ + SiEtF → SiEt⁺ + F + 2 e⁻", "ωB97M-V": 12.95, "PBE0-D3(BJ)": 12.9, "r²SCAN-D4": 13.05, "B2GP-PLYP-D3(BJ)": 13.02, "CCSD(T)": 13.13}, {"member": "e⁻ + SiEtF2 → SiEtF⁺ + F + 2 e⁻", "ωB97M-V": 13.56, "PBE0-D3(BJ)": 13.58, "r²SCAN-D4": 13.73, "B2GP-PLYP-D3(BJ)": 13.66, "CCSD(T)": 13.79}, {"member": "e⁻ + SiEtF3 → SiEtF2⁺ + F + 2 e⁻", "ωB97M-V": 14.42, "PBE0-D3(BJ)": 14.33, "r²SCAN-D4": 14.48, "B2GP-PLYP-D3(BJ)": 14.45, "CCSD(T)": 14.59}], "agreement": {"margin": 0.05, "all methods": {"on_each_member's_sign": {"agree": 3, "disagree": 0}, "on_each_pair's_order": {"agree": 3, "disagree": 0}}, "PBE0-D3(BJ) against ωB97M-V": {"on_each_member's_sign": {"agree": 3, "disagree": 0}, "on_each_pair's_order": {"agree": 3, "disagree": 0}, "mean_difference": -0.04, "mean_absolute_difference_as_percent_of_the_mean_size": 0.4, "mean_absolute_difference_in_changes_between_members_as_percent_of_their_mean_size": 7.5}, "r²SCAN-D4 against ωB97M-V": {"on_each_member's_sign": {"agree": 3, "disagree": 0}, "on_each_pair's_order": {"agree": 3, "disagree": 0}, "mean_difference": 0.11, "mean_absolute_difference_as_percent_of_the_mean_size": 0.8, "mean_absolute_difference_in_changes_between_members_as_percent_of_their_mean_size": 7.5}, "B2GP-PLYP-D3(BJ) against ωB97M-V": {"on_each_member's_sign": {"agree": 3, "disagree": 0}, "on_each_pair's_order": {"agree": 3, "disagree": 0}, "mean_difference": 0.0667, "mean_absolute_difference_as_percent_of_the_mean_size": 0.5, "mean_absolute_difference_in_changes_between_members_as_percent_of_their_mean_size": 4.8}, "CCSD(T) against ωB97M-V": {"on_each_member's_sign": {"agree": 3, "disagree": 0}, "on_each_pair's_order": {"agree": 3, "disagree": 0}, "mean_difference": 0.193, "mean_absolute_difference_as_percent_of_the_mean_size": 1.4, "mean_absolute_difference_in_changes_between_members_as_percent_of_their_mean_size": 4.1}}}, {"quantity": "the threshold at 0 K of dissociative attachment, with the electron on what remains, in eV", "methods_and_checks": ["A threshold is the least energy that an electron has to bring for the parts at rest, with no barrier or resonance calculated, and a negative one means that the step gives out energy. Single points in PySCF, in a triple-zeta basis with diffuse functions (quadruple zeta for CCSD(T)), on ωB97X-D3(BJ) structures, with a shared spin–orbit shift and, unless the value is vertical, zero-point energy. A member may never have been made. Each ion has the lowest form that any start reached. Other isomers weren't searched for, and may lie lower. Thresholds of attachment aren't checked against measurements."], "members": [{"member": "e⁻ + SiEtF → SiEt⁻ + F", "ωB97M-V": 5.61, "PBE0-D3(BJ)": 5.13, "r²SCAN-D4": 5.12, "B2GP-PLYP-D3(BJ)": 5.43, "CCSD(T)": 5.4}, {"member": "e⁻ + SiEtF2 → SiEtF⁻ + F", "ωB97M-V": 4.7, "PBE0-D3(BJ)": 4.65, "r²SCAN-D4": 4.82, "B2GP-PLYP-D3(BJ)": 4.81, "CCSD(T)": 4.75}, {"member": "e⁻ + SiEtF3 → SiEtF2⁻ + F", "ωB97M-V": 5.33, "PBE0-D3(BJ)": 5.28, "r²SCAN-D4": 5.47, "B2GP-PLYP-D3(BJ)": 5.45, "CCSD(T)": 5.46}], "agreement": {"margin": 0.05, "all methods": {"on_each_member's_sign": {"agree": 3, "disagree": 0}, "on_each_pair's_order": {"agree": 2, "disagree": 1}}, "PBE0-D3(BJ) against ωB97M-V": {"on_each_member's_sign": {"agree": 3, "disagree": 0}, "on_each_pair's_order": {"agree": 2, "disagree": 1}, "mean_difference": -0.193, "mean_absolute_difference_as_percent_of_the_mean_size": 3.7, "mean_absolute_difference_in_changes_between_members_as_percent_of_their_mean_size": 47.3}, "r²SCAN-D4 against ωB97M-V": {"on_each_member's_sign": {"agree": 3, "disagree": 0}, "on_each_pair's_order": {"agree": 2, "disagree": 1}, "mean_difference": -0.0767, "mean_absolute_difference_as_percent_of_the_mean_size": 4.8, "mean_absolute_difference_in_changes_between_members_as_percent_of_their_mean_size": 69.2}, "B2GP-PLYP-D3(BJ) against ωB97M-V": {"on_each_member's_sign": {"agree": 3, "disagree": 0}, "on_each_pair's_order": {"agree": 2, "disagree": 0, "too_close_to_tell": 1}, "mean_difference": 0.0167, "mean_absolute_difference_as_percent_of_the_mean_size": 2.6, "mean_absolute_difference_in_changes_between_members_as_percent_of_their_mean_size": 33.0}, "CCSD(T) against ωB97M-V": {"on_each_member's_sign": {"agree": 3, "disagree": 0}, "on_each_pair's_order": {"agree": 2, "disagree": 1}, "mean_difference": -0.01, "mean_absolute_difference_as_percent_of_the_mean_size": 2.5, "mean_absolute_difference_in_changes_between_members_as_percent_of_their_mean_size": 37.4}}}]}